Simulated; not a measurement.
{"material": "amorphous SiO₂/largely crystalline HfO₂ with an oxide layer of La", "family": "dipole layers between amorphous silica and largely crystalline hafnia", "design": {"dopant": "La", "codopant": null, "share": 50}, "added_cations_1e14_per_cm2": {"La": 7.26}, "method": "Learned potentials made this structure. NEP89 quenched the two films, and PET-MAD relaxed them, and then, with every mass set to 25 u, melted the middle of the stack at 5000 K, held it at 3200 K for 4.5 ps, cooled it to 1400 K in 9 ps and then to 100 K, and relaxed it. r²SCAN at 500 eV (PAW, Γ point, dipole correction) then relaxed it for up to 12 steps, towards 0.12 eV/Å. Atoms tagged 0 stayed where the potentials put them, and those tagged 2 moved as one body. The undoped stacks' and crystalline oxides' values were calculated beforehand in the DFT code, with the same PAW files. A threshold shift is the vacuum step of a blank, which is the same stack with a layer of HfO₂, less this stack's.", "check_against_measurements": "This method missed its check: for six elements, differences between mean shifts were 0.32 V off, where 0.25 was allowed and predicting no change gives 0.44. That supports a large change's direction, and not its size. The other quantities are unchecked.", "limits": "There is no silicon channel, gate metal or fixed charge, and the layer was put at the interface by hand. The potentials have no explicit long-range electrostatics. PET-MAD's energies favour large dipoles more than r²SCAN's do, so it probably exaggerates differences between layers. The slab's free faces can set its gap. The melt's height is fixed by an assumed volume for each oxide, which the added thickness mostly repeats.", "note": "This is one small glass. Its step scatters from glass to glass by 0.6 to 1.2 V, depending on the layer, so only the mean of many is a prediction. A state's shares are as the DFT code divides it among the atoms, and another division would give other shares.", "zero_of_the_shifts": "The blank only adds HfO₂ to HfO₂, which should shift nothing, yet its vacuum step lies 0.26 ± 0.05 V from that of the stack with no layer, for an unknown cause. So the zero of these shifts is unsure by about that much, and those from the blank were mostly more negative than the measured ones.", "threshold_shift_of_all_cells_V": {"mean": -0.573, "standard_error": 0.06, "cells": 127, "mean_from_the_stack_with_no_layer": -0.309}, "r2SCAN": {"vacuum_step_hafnia_less_silica_eV": -1.826, "slab_gap_eV": 3.566, "highest_filled_state_shares": {"Si": 0.04, "O": 0.95, "Hf": 0.0, "La": 0.02}, "lowest_empty_state_shares": {"Si": 0.0, "O": 0.34, "Hf": 0.34, "La": 0.32}, "threshold_shift_V": -0.316, "largest_force_left_eV_per_angstrom": 0.055, "dopants": {"La": {"effective_coordination_number": 5.38, "oxygen_bond_angstrom": 2.433, "share_of_its_oxygens_on_Si": 0.61, "share_of_its_oxygens_on_Hf": 0.42}}, "Si_O_Si_bridges": 40, "oxygens_on_one_Si": 16, "O_O_bonds": 0}, "structure_from_the_learned_potentials": {"cell_angstrom": [10.5, 10.5, 30.0], "elements": "Si Si O O O Si O Si Si O O Si O O Si O O O O O O Si O O Si Si Si Si O O O Si O O O O Si O Si O O O O O Si O O O Si O O Si O Si O O Si O O O Si O Si O O O O O Si O Si O Hf O Hf O O O O O O O O O Hf Hf Hf Hf O O O O O O O Hf Hf Hf O O O O O Hf Hf O O O O Hf O Hf O O O Hf O Hf Hf O Hf O O Hf O O O O Hf Hf Hf O Hf O O O O O Hf O Hf O O O O O La O La La O La O O O O O O O La La O La La", "tags": "11010011101110000100101101000010011000100000001101111100010111110011101111111111112121212122211211222122222122221212212212121221212111212111122211111111111111111111", "positions_angstrom": [[8.113, 4.7, 13.299], [5.803, 7.566, 9.734], [6.332, 1.3, 5.415], [2.489, 3.332, 16.434], [5.314, 8.679, 8.622], [4.929, 1.329, 6.268], [3.929, 1.414, 12.474], [7.404, 3.625, 10.65], [8.596, 1.01, 11.746], [9.841, 3.925, 7.142], [5.912, 4.124, 10.92], [3.411, 1.857, 13.951], [0.744, 3.725, 11.683], [1.359, 10.039, 5.661], [8.41, 9.022, 7.609], [3.289, 8.158, 5.842], [5.456, 6.79, 6.638], [7.526, 2.031, 11.066], [3.045, 9.826, 7.854], [9.927, 9.384, 7.18], [4.553, 6.639, 10.231], [8.284, 3.799, 7.603], [2.006, 1.372, 10.787], [8.499, 1.03, 13.39], [10.483, 0.13, 6.307], [2.75, 8.401, 13.286], [7.74, 1.018, 6.189], [6.879, 6.454, 7.333], [4.402, 2.863, 6.349], [0.426, 1.409, 7.177], [10.03, 1.437, 11.188], [3.821, 6.833, 6.621], [3.861, 0.31, 5.578], [1.105, 5.151, 15.052], [6.589, 5.141, 13.616], [8.003, 7.577, 7.004], [0.567, 2.962, 7.568], [3.082, 6.84, 8.099], [0.741, 2.438, 10.732], [7.867, 2.301, 7.176], [8.279, 9.181, 9.201], [9.19, 0.723, 5.435], [6.716, 6.516, 8.952], [3.444, 5.372, 5.994], [4.472, 10.071, 8.628], [1.948, 3.514, 6.994], [2.546, 0.752, 14.75], [4.215, 0.069, 10.14], [2.856, 9.693, 6.224], [8.398, 4.429, 11.74], [8.236, 3.383, 14.285], [3.437, 5.806, 9.284], [6.694, 8.083, 10.967], [8.561, 1.852, 14.747], [8.104, 3.951, 9.195], [0.556, 2.949, 9.186], [3.469, 4.04, 6.944], [2.942, 6.893, 12.676], [7.447, 10.14, 6.971], [4.134, 10.436, 18.785], [2.471, 4.233, 15.13], [2.903, 9.544, 12.098], [10.095, 5.727, 15.363], [9.088, 5.029, 16.419], [3.98, 4.497, 8.449], [5.157, 0.792, 7.802], [2.404, 5.402, 10.405], [8.348, 9.944, 11.572], [3.21, 0.452, 11.36], [7.414, 4.981, 6.908], [8.281, 8.581, 10.719], [9.383, 7.481, 11.046], [7.586, 6.587, 20.514], [10.235, 2.309, 18.529], [7.573, 1.344, 20.482], [2.673, 3.33, 13.753], [7.641, 0.065, 18.829], [2.382, 5.464, 20.492], [9.26, 9.69, 17.173], [2.378, 0.17, 20.627], [5.836, 5.414, 20.811], [2.484, 9.183, 17.067], [2.35, 9.647, 24.577], [9.288, 5.437, 20.739], [2.348, 2.962, 23.051], [8.827, 1.17, 17.445], [5.848, 8.211, 23.057], [9.455, 9.213, 19.303], [4.098, 6.808, 22.571], [5.922, 2.72, 20.94], [9.35, 9.643, 24.581], [7.598, 9.33, 22.764], [2.348, 1.586, 24.524], [7.685, 7.974, 18.974], [0.619, 10.436, 18.912], [4.1, 0.297, 24.148], [2.325, 9.204, 19.177], [9.234, 4.068, 19.208], [2.349, 6.837, 24.526], [0.598, 9.33, 22.761], [0.601, 6.809, 22.57], [5.87, 7.963, 20.844], [0.598, 4.08, 22.758], [5.848, 2.963, 23.051], [7.6, 0.296, 24.15], [2.346, 4.395, 24.578], [7.597, 6.81, 22.57], [4.381, 5.248, 18.68], [4.097, 1.559, 22.567], [7.599, 5.546, 24.15], [0.601, 1.558, 22.565], [9.349, 2.962, 23.051], [9.333, 7.946, 20.931], [5.85, 4.391, 24.58], [0.381, 5.116, 18.83], [4.098, 5.546, 24.152], [7.6, 1.558, 22.567], [5.831, 9.207, 19.148], [0.599, 5.546, 24.149], [9.349, 6.833, 24.524], [0.577, 1.33, 20.424], [4.099, 4.081, 22.763], [0.576, 7.912, 18.977], [9.349, 8.212, 23.055], [4.083, 7.895, 18.933], [4.102, 9.333, 22.76], [9.349, 1.582, 24.52], [10.097, 7.299, 15.75], [2.35, 8.213, 23.054], [4.1, 1.306, 20.403], [0.6, 0.297, 24.147], [2.363, 7.954, 20.887], [4.074, 6.536, 20.442], [4.752, 2.115, 14.862], [5.848, 9.64, 24.585], [9.333, 0.194, 20.718], [9.349, 4.393, 24.578], [2.249, 2.634, 20.723], [5.867, 4.017, 19.36], [7.572, 2.648, 18.774], [0.62, 6.487, 20.431], [5.85, 1.581, 24.518], [7.599, 4.081, 22.761], [5.846, 6.832, 24.526], [3.823, 5.162, 15.068], [9.863, 1.421, 15.62], [4.267, 0.135, 16.288], [5.786, 8.92, 17.072], [6.054, 3.977, 15.614], [4.368, 5.106, 12.273], [1.191, 8.45, 13.733], [0.695, 9.582, 15.579], [6.088, 6.08, 16.347], [7.527, 5.229, 18.857], [5.858, 0.194, 20.626], [7.45, 1.681, 15.979], [4.448, 2.579, 18.843], [3.758, 8.63, 14.584], [9.352, 5.646, 13.826], [0.561, 6.002, 11.782], [2.362, 3.882, 18.642], [9.333, 2.768, 20.873], [7.907, 7.283, 16.762], [4.088, 7.165, 16.485]]}, "structure_after_r2SCAN": {"cell_angstrom": [10.5, 10.5, 30.0], "elements": "Si Si O O O Si O Si Si O O Si O O Si O O O O O O Si O O Si Si Si Si O O O Si O O O O Si O Si O O O O O Si O O O Si O O Si O Si O O Si O O O Si O Si O O O O O Si O Si O Hf O Hf O O O O O O O O O Hf Hf Hf Hf O O O O O O O Hf Hf Hf O O O O O Hf Hf O O O O Hf O Hf O O O Hf O Hf Hf O Hf O O Hf O O O O Hf Hf Hf O Hf O O O O O Hf O Hf O O O O O La O La La O La O O O O O O O La La O La La", "tags": "11010011101110000100101101000010011000100000001101111100010111110011101111111111112121212122211211222122222122221212212212121221212111212111122211111111111111111111", "positions_angstrom": [[8.049, 4.918, 13.204], [5.813, 7.576, 9.73], [6.332, 1.3, 5.415], [2.235, 3.611, 16.378], [5.314, 8.679, 8.622], [4.929, 1.329, 6.268], [3.93, 1.618, 12.422], [7.374, 3.715, 10.64], [8.582, 1.087, 11.754], [9.841, 3.925, 7.142], [5.873, 4.191, 10.892], [3.348, 2.096, 13.865], [0.645, 3.769, 11.676], [1.359, 10.039, 5.661], [8.41, 9.022, 7.609], [3.289, 8.158, 5.842], [5.456, 6.79, 6.638], [7.526, 2.15, 11.135], [3.045, 9.826, 7.854], [9.927, 9.384, 7.18], [4.55, 6.662, 10.213], [8.284, 3.799, 7.603], [2.004, 1.46, 10.794], [8.557, 1.142, 13.409], [10.483, 0.13, 6.307], [2.75, 8.537, 13.258], [7.74, 1.018, 6.189], [6.879, 6.454, 7.333], [4.402, 2.863, 6.349], [0.426, 1.409, 7.177], [10.022, 1.43, 11.16], [3.821, 6.833, 6.621], [3.861, 0.31, 5.578], [1.01, 5.432, 14.874], [6.524, 5.331, 13.544], [8.003, 7.577, 7.004], [0.567, 2.962, 7.568], [3.082, 6.84, 8.099], [0.708, 2.477, 10.733], [7.867, 2.301, 7.176], [8.279, 9.181, 9.201], [9.19, 0.723, 5.435], [6.716, 6.516, 8.952], [3.444, 5.372, 5.994], [4.472, 10.071, 8.628], [1.948, 3.514, 6.994], [2.465, 0.98, 14.621], [4.222, 0.14, 10.12], [2.856, 9.693, 6.224], [8.346, 4.624, 11.659], [8.208, 3.585, 14.155], [3.444, 5.806, 9.277], [6.683, 8.102, 10.971], [8.568, 2.097, 14.679], [8.104, 3.951, 9.195], [0.556, 2.949, 9.186], [3.469, 4.04, 6.944], [2.921, 7.034, 12.638], [7.447, 10.14, 6.971], [4.077, 10.838, 18.645], [2.357, 4.484, 15.065], [2.962, 9.688, 12.105], [10.001, 5.996, 15.256], [9.03, 5.285, 16.338], [3.98, 4.497, 8.449], [5.157, 0.792, 7.802], [2.414, 5.419, 10.408], [8.241, 10.034, 11.583], [3.241, 0.58, 11.339], [7.414, 4.981, 6.908], [8.254, 8.652, 10.741], [9.385, 7.594, 11.101], [7.502, 6.992, 20.428], [10.2, 2.727, 18.497], [7.489, 1.768, 20.381], [2.612, 3.572, 13.689], [7.572, 0.46, 18.749], [2.285, 5.874, 20.424], [9.192, 10.042, 17.089], [2.31, 0.583, 20.488], [5.736, 5.832, 20.717], [2.375, 9.508, 16.969], [2.254, 10.07, 24.479], [9.202, 5.845, 20.658], [2.252, 3.386, 22.954], [8.829, 1.534, 17.377], [5.751, 8.635, 22.96], [9.367, 9.613, 19.223], [4.002, 7.232, 22.474], [5.851, 3.153, 20.836], [9.254, 10.066, 24.484], [7.502, 9.754, 22.667], [2.251, 2.01, 24.426], [7.616, 8.366, 18.893], [0.516, 10.84, 18.819], [4.004, 0.721, 24.051], [2.24, 9.602, 19.053], [9.158, 4.486, 19.116], [2.252, 7.26, 24.429], [0.502, 9.754, 22.664], [0.505, 7.233, 22.473], [5.787, 8.384, 20.752], [0.502, 4.504, 22.661], [5.752, 3.387, 22.954], [7.503, 0.72, 24.052], [2.25, 4.819, 24.48], [7.501, 7.234, 22.473], [4.262, 5.672, 18.592], [4.001, 1.983, 22.47], [7.503, 5.97, 24.053], [0.505, 1.982, 22.468], [9.253, 3.386, 22.954], [9.24, 8.355, 20.849], [5.754, 4.815, 24.483], [0.296, 5.544, 18.745], [4.002, 5.97, 24.055], [7.504, 1.982, 22.469], [5.762, 9.603, 19.056], [0.503, 5.97, 24.052], [9.253, 7.257, 24.427], [0.489, 1.742, 20.326], [4.003, 4.504, 22.666], [0.485, 8.313, 18.895], [9.253, 8.636, 22.958], [3.992, 8.301, 18.857], [4.006, 9.756, 22.662], [9.252, 2.006, 24.422], [9.98, 7.571, 15.641], [2.254, 8.636, 22.957], [4.021, 1.711, 20.285], [0.503, 0.721, 24.05], [2.268, 8.372, 20.793], [3.966, 6.947, 20.362], [4.659, 2.37, 14.818], [5.752, 10.064, 24.488], [9.244, 0.612, 20.631], [9.253, 4.817, 24.481], [2.156, 3.045, 20.636], [5.774, 4.451, 19.26], [7.504, 3.058, 18.649], [0.529, 6.896, 20.347], [5.754, 2.004, 24.421], [7.503, 4.504, 22.664], [5.75, 7.255, 24.429], [3.733, 5.374, 15.082], [9.875, 1.783, 15.588], [4.212, 0.312, 16.128], [5.75, 9.18, 17.0], [6.049, 4.173, 15.551], [4.333, 5.206, 12.246], [1.196, 8.63, 13.7], [0.604, 9.863, 15.436], [6.053, 6.288, 16.315], [7.45, 5.645, 18.785], [5.77, 0.614, 20.522], [7.439, 1.942, 15.896], [4.366, 3.011, 18.76], [3.758, 8.782, 14.554], [9.251, 5.893, 13.737], [0.546, 6.072, 11.75], [2.262, 4.274, 18.56], [9.22, 3.189, 20.79], [7.833, 7.598, 16.691], [4.061, 7.368, 16.483]]}, "run_times": ["melt and quench of 2 cells with the learned potential PET-MAD, 64 runs (164 atoms): 2,375 to 5,383 s each on 4 vCPUs (AMD EPYC, Intel Xeon).", "r²SCAN relaxation, 128 runs (164 atoms): 133 to 978 s each on 16 vCPUs (AMD EPYC, Intel Xeon).", "HSE06 single point, 4 runs (164 atoms): 462 to 799 s each on 16 vCPUs (AMD EPYC, Intel Xeon)."]}